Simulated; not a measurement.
{"formula": "CsNiF3", "space_group": "P6_3/mmc", "property": "magnetic ordering temperature, exchange couplings and magnons", "method": {"name": "r²SCAN+U (U = 2.4 eV on Ni) fit to collinear orders' energies, with a classical Monte Carlo", "program": "The DFT code and UppASD 6.0.2", "known_error": "On oxides and fluorides with a U it was mostly too low, and came within a quarter of the measured ordering temperature for 7 of 9 in our first test but only 1 of 11 in a second, where it gave 0.1 to 2 times the measured one, and it was far too high for a ferromagnetic iodide."}, "notes": ["These values belong to the calculated collinear order, which may well not be the real one, and another order would have others.", "The couplings are from the energies of collinear orders, with the relaxed crystal held. 11 runs were made, in cells of up to 20 atoms. The k-meshes have 32 to 80 points.", "The model leaves out anisotropy, which can hold a collinear order against a small gain.", "The Curie–Weiss temperature is much rougher than an ordering temperature, and can have the wrong sign where couplings compete.", "A coupling's neighbours are the number of such pairs that an atom of its first site has, on average.", "With the same couplings, quantum spins S would have mean-field and Curie–Weiss temperatures (S + 1)/S times as large as these classical ones.", "With a U the couplings and magnons may still be too strong. Classical spins order too low, which can hide that in the temperature.", "The remaining notes are on the crystal's structure and ground state.", "In our tests on five chlorides and bromides, the gap in r²SCAN with a U was up to 1.5 eV too narrow. We have tested no fluoride, whose gap may be several eV too narrow.", "r²SCAN+U can choose the wrong magnetic order, or give one to a crystal that really has none."], "caution": "Some of these results are doubtful; see the notes after them.", "structure": {"cell": {"a": 6.24, "c": 5.216}, "sites": [["Cs", "2c", "1/3", "2/3", 0.25], ["Ni", "2a", 0, 0, 0], ["F", "6h", 0.8578, 0.7156, 0.25]], "relaxed_in": "r²SCAN+U (U = 2.4 eV on Ni)", "starting_structure": "a calculated one from the Materials Project"}, "values": {"curie_temperature_K": null, "mean_field_temperature_K": null, "curie_weiss_temperature_K": 23, "model_keeps_the_order": false, "magnon_bandwidth_meV": null, "mean_spins_with_what_they_induce_μB": {"Ni": 2.0}, "chief_couplings": [{"pair": "Ni–Ni", "distance_Å": 2.61, "neighbours": 2, "J_meV": 2.96}, {"pair": "Ni–Ni", "distance_Å": 5.22, "neighbours": 2, "J_meV": 0.0}, {"pair": "Ni–Ni", "distance_Å": 6.24, "neighbours": 6, "J_meV": 0.0}, {"pair": "Ni–Ni", "distance_Å": 6.76, "neighbours": 12, "J_meV": 0.0}]}, "measured": ["The measured magnetic order is antiferromagnetic, with ferromagnetic ac planes stacked antiferromagnetically, by neutron diffraction, at low temperature (quoted by Collins and Petrenko, arXiv:cond-mat/9706153, 1997).", "The measured Néel temperature is 2.66 K, from the specific heat, on a single crystal (Orendáč et al., arXiv:cond-mat/0309310, 2003).", "A real order can be non-collinear, or repeat over a longer distance than any of the few arrangements that are calculated.", "Measured: Curie-Weiss temperature 20 K.", "Measured: Curie-Weiss temperature 22 K.", "Measured: Curie-Weiss temperature 17 K (fit 46-300 K with Van Vleck term, isotropic, Curie-Faraday susceptibility)."], "ground_state": {"method": "r²SCAN+U", "program": "dft", "energy_above_hull_meV_per_atom": 8, "magnetic_order": "ferromagnetic", "kind_of_order_is_decided_in_this_method": false}, "notes_on_the_results": {"notes": ["They are fitted to E = −Σ J e·e over pairs of unit vectors, so a positive J favours parallel spins. There are 4 couplings, out to 6.8 Å, which take in those of longer bonds. The fit misses the energies by 0.00 meV per spin, where those energies span 5.9 meV per spin.", "All of one atom's couplings add up to: Ni +5.87 meV.", "Cooled in UppASD, the model ends in a spiral or canted state, 0.03 meV per spin below this order. That gain is 1.0% of the cooled state's energy. In that state the Ni–Ni pairs at 6.24 Å that are parallel in this order have a mean cosine of −0.50, and the Ni–Ni pairs at 6.76 Å that are parallel in this order have a mean cosine of −0.50.", "In a classical Monte Carlo (UppASD) the cooled state orders at 1.8 K, against 23 K in mean field. Since that state isn't the collinear order that was calculated, neither of its temperatures is given as a value. Its couplings of over a twentieth of the strongest join the spins only into chains. The Monte Carlo's figure then rests on what little holds the order together, and on the shape of the sample that was simulated, so it isn't given as a value. Whether and where the real crystal orders would also depend on quantum fluctuations and on the anisotropy, which is left out.", "The remaining notes are on the crystal's structure and ground state.", "The crystal lies 8 meV per atom above another structure of this formula, one from the Materials Project in space group R-3m.", "The magnetic order is undecided, since the lowest states are too close to rank with confidence."]}, "run_times": {"this_property": ["r²SCAN+U single point, 11 runs (spin-polarised): from 8 s (10 atoms, 80 k-points) to 24 s (20 atoms, 36 k-points) on 4 vCPUs (AMD EPYC), summing to 2.9 min.", "UppASD, classical Heisenberg Monte Carlo temperature scan with the model's ground state (2 spins and 22 couplings per cell, supercells of some thousands of spins): 24 s on 16 vCPUs (Intel Xeon).", "Together these used 18 vCPU-minutes."]}}